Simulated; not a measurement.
{"formula": "ScHf3Ru4", "space_group": "Pmmm", "property": "relaxed structure and formation energy", "method": {"name": "r²SCAN", "program": "dft", "known_error": "On alloys and other crystals with few anions or none in our tests, it missed measured formation enthalpies by 0.05 eV per atom and volumes by 1.5% on average. Its competing phases and elements may have used any of our builds. Put on one zero, their energies agreed within 0.13 meV per atom in nine of ten, but about one magnetic run in fifty ended in another state."}, "notes": ["A learned potential took the relaxation's first steps, and DFT finished it. No distortion of lower symmetry was looked for, except any that an order of spins or orbitals brings, so the crystal may be unstable against one.", "The values with spin–orbit coupling rest on a further run, with no atom moved. All the others leave it out.", "The hull is built from a list of measured and predicted phases of these elements, in the same method. Most of those were relaxed by a learned potential and then loosely by DFT, which in a few left the potential's cell as it was.", "In our tests the cohesive energies of 22 transition metals missed by 0.4 eV per atom on average, and a compound carries its elements' errors in proportion.", "The states at the Fermi level are averaged over about 0.1 eV.", "A label such as Hf1 counts that element's sites, in the structure's order.", "The formation energy is relative to hcp Sc (ferromagnetic in r²SCAN, unlike the real metal; the moments lower that metal by about 40 meV per Sc atom), hcp Hf and hcp Ru.", "Our list of phases has no other structure of this formula, so none was compared."], "values": {"formation_energy_eV_per_atom": -0.836, "energy_above_hull_meV_per_atom": 0, "cohesive_energy_eV_per_atom": 6.87, "band_gap_eV": 0.0, "states_at_fermi_level_per_eV_per_atom": 0.22, "unenhanced_sommerfeld_coefficient_mJ_per_K2_per_mol_of_atoms": 0.52, "density_g_per_cm3": 12.23, "volume_Å3_per_atom": 16.71, "magnetic_order": "none", "formation_energy_with_spin_orbit_eV_per_atom": -0.842, "band_gap_with_spin_orbit_eV": 0.0, "states_at_fermi_level_with_spin_orbit_per_eV_per_atom": 0.22, "dimensions_of_bonding": 3, "is_polar": false, "nearest_neighbours_Å": {"Hf–Ru": 2.76, "Sc–Ru": 2.79}, "neighbours": {"Sc": "8 Ru (4 at 2.79 and 4 at 2.82 Å), 4 Hf at 3.20 Å and 2 Sc at 3.22 Å", "Hf1": "8 Ru (4 at 2.76 and 4 at 2.79 Å) and 6 Hf (2 at 3.22 and 4 at 3.24 Å)", "Hf2": "8 Ru (2 at 2.76, 4 at 2.79 and 2 at 2.82 Å), 2 Sc at 3.20 Å and 4 Hf (2 at 3.22 and 2 at 3.24 Å)", "Ru1": "4 Hf at 2.76 Å, 4 Sc at 2.79 Å and 6 Ru (2 at 3.22 and 4 at 3.24 Å)", "Ru2": "8 Hf (4 at 2.79 and 4 at 2.82 Å) and 6 Ru (4 at 3.20 and 2 at 3.22 Å)", "Ru3": "6 Hf (2 at 2.76 and 4 at 2.79 Å), 2 Sc at 2.82 Å and 6 Ru (2 at 3.20, 2 at 3.22 and 2 at 3.24 Å)"}, "lowest_mixture_of_other_formulas": [{"formula": "ScHf5Ru6", "space_group": "Cmmm", "share_of_atoms": 0.5, "formation_energy_eV_per_atom": -0.853, "structure_is_from": "Alexandria"}, {"formula": "ScHf2Ru3", "space_group": "P-3m1", "share_of_atoms": 0.5, "formation_energy_eV_per_atom": -0.817, "structure_is_by_analogy": true}], "energy_above_that_mixture_meV_per_atom": 0}, "structure": {"cell": {"a": 3.224, "b": 4.556, "c": 9.103}, "sites": [["Sc", "1a", 0, 0, 0], ["Hf", "1c", 0, 0, 0.5], ["Hf", "2r", 0, 0.5, 0.2464], ["Ru", "1f", 0.5, 0.5, 0], ["Ru", "1h", 0.5, 0.5, 0.5], ["Ru", "2s", 0.5, 0, 0.2538]], "relaxed_in": "r²SCAN", "before_relaxation": {"source": "a calculated one from the Alexandria database", "space_group": "Pmmm", "cell": {"a": 3.238, "b": 4.573, "c": 9.135}, "sites": [["Sc", "1a", 0, 0, 0], ["Hf", "1c", 0, 0, 0.5], ["Hf", "2r", 0, 0.5, 0.2464], ["Ru", "1f", 0.5, 0.5, 0], ["Ru", "1h", 0.5, 0.5, 0.5], ["Ru", "2s", 0.5, 0, 0.2538]]}}, "notes_on_the_results": {"notes": ["The relaxed crystal is itself among the listed phases, one from Alexandria.", "No lower state came from starting with parallel spins."]}, "run_times": {"relaxation_and_ground_state": ["The learned potential PET-MAD, first guess at the structure, which DFT may not use (8 atoms): 11 s on 4 vCPUs (Intel Xeon).", "r²SCAN single point, 5 runs (8 atoms): from 10 s (240 k-points, light settings) to 23 s (640 k-points) on 4 vCPUs (AMD EPYC), summing to 87 s.", "r²SCAN relaxation (8 atoms, 288 k-points, 6 steps): 11 s on 16 vCPUs (AMD EPYC).", "r²SCAN single point with band energies (8 atoms, 324 k-points, bands at 269 k-points): 13 s on 16 vCPUs (AMD EPYC).", "r²SCAN single point with density of states (8 atoms, 180 k-points, 1,440-point k-mesh for the density of states): 8 s on 16 vCPUs (AMD EPYC).", "r²SCAN+SOC single point with density of states (8 atoms, 180 k-points, 1,440-point k-mesh for the density of states): 33 s on 16 vCPUs (AMD EPYC).", "Together these used 24 vCPU-minutes."]}}